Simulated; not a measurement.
{"formula": "Ca9O2F14", "space_group": "P-3", "property": "infrared spectrum", "method": {"name": "r²SCAN, from the harmonic vibrations at Γ and the Born charges", "program": "dft", "known_error": "In our tests of r²SCAN on 200 measured infrared and Raman lines of 41 crystals, half of the frequencies were within 1.6% and nine in ten within 7%, soft ones worst, but no intensity was compared with a measurement."}, "notes": ["By symmetry, the optical modes are 12Ag + 12Eg, seen in Raman spectra alone; and 12Au + 12Eu, seen in infrared spectra alone.", "Only a few kinds of bond are examined in naming a mode's motion, so it may also stretch others.", "The lines are at their harmonic, transverse frequencies. Stability away from Γ wasn't calculated. Intensities are areas, averaged over directions and for a mole of the formula as it's written. A relative one has the largest as 100, and is null where symmetry forbids the line. Brackets give the direction of the field that is absorbed. Only the main shares of the kinetic energy are given.", "The remaining notes are on the crystal's structure and ground state.", "The gap of a halide in r²SCAN is typically 25 to 35% too narrow, by our tests."], "caution": "Some of these results are doubtful; see the notes after them.", "structure": {"cell": {"a": 6.71, "c": 9.316}, "sites": [["Ca", "1a", 0, 0, 0], ["Ca", "2d", "1/3", "2/3", 0.0259], ["Ca", "6g", 0.0464, 0.3489, 0.3385], ["O", "2d", "1/3", "2/3", 0.2572], ["F", "2c", 0, 0, 0.2553], ["F", "6g", 0.043, 0.6878, 0.9088], ["F", "6g", 0.0613, 0.3761, 0.5901]], "relaxed_in": "r²SCAN", "starting_structure": "a calculated one from the Alexandria database"}, "values": {"infrared_active_lines": 24, "strongest_line_cm-1": 489, "its_intensity_km_per_mol": 1026, "total_intensity_km_per_mol": 8038, "highest_polar_longitudinal_frequency_cm-1": 569, "lines": [{"frequency_cm-1": 105, "symmetry": "Eu (⊥ c)", "relative_intensity": 3, "raman_active": false, "kinetic_energy": "Ca 57%, F 43%"}, {"frequency_cm-1": 111, "symmetry": "Eg", "relative_intensity": null, "raman_active": true, "kinetic_energy": "Ca 63%, F 30%"}, {"frequency_cm-1": 142, "symmetry": "Eu (⊥ c)", "relative_intensity": 39, "raman_active": false, "kinetic_energy": "F 71%, Ca 28%"}, {"frequency_cm-1": 148, "symmetry": "Au (∥ c)", "relative_intensity": 0, "raman_active": false, "kinetic_energy": "F 57%, Ca 39%"}, {"frequency_cm-1": 152, "symmetry": "Eg", "relative_intensity": null, "raman_active": true, "kinetic_energy": "Ca 49%, F 49%"}, {"frequency_cm-1": 163, "symmetry": "Eu (⊥ c)", "relative_intensity": 4, "raman_active": false, "kinetic_energy": "Ca 70%, F 29%"}, {"frequency_cm-1": 165, "symmetry": "Eg", "relative_intensity": null, "raman_active": true, "kinetic_energy": "F 83%, Ca 17%"}, {"frequency_cm-1": 165, "symmetry": "Au (∥ c)", "relative_intensity": 0, "raman_active": false, "kinetic_energy": "F 53%, Ca 46%"}, {"frequency_cm-1": 168, "symmetry": "Ag", "relative_intensity": null, "raman_active": true, "kinetic_energy": "Ca 69%, F 26%"}, {"frequency_cm-1": 170, "symmetry": "Ag", "relative_intensity": null, "raman_active": true, "kinetic_energy": "F 87%"}, {"frequency_cm-1": 181, "symmetry": "Eg", "relative_intensity": null, "raman_active": true, "kinetic_energy": "F 52%, Ca 42%"}, {"frequency_cm-1": 189, "symmetry": "Ag", "relative_intensity": null, "raman_active": true, "kinetic_energy": "F 57%, Ca 38%"}, {"frequency_cm-1": 191, "symmetry": "Eu (⊥ c)", "relative_intensity": 13, "raman_active": false, "kinetic_energy": "F 72%, Ca 28%", "motion": "stretches Ca–F"}, {"frequency_cm-1": 192, "symmetry": "Au (∥ c)", "relative_intensity": 3, "raman_active": false, "kinetic_energy": "F 62%, Ca 35%", "motion": "stretches Ca–F"}, {"frequency_cm-1": 204, "symmetry": "Ag", "relative_intensity": null, "raman_active": true, "kinetic_energy": "Ca 69%, F 25%"}, {"frequency_cm-1": 209, "symmetry": "Au (∥ c)", "relative_intensity": 3, "raman_active": false, "kinetic_energy": "F 52%, Ca 48%"}, {"frequency_cm-1": 219, "symmetry": "Eg", "relative_intensity": null, "raman_active": true, "kinetic_energy": "F 59%, Ca 40%", "motion": "stretches Ca–F"}, {"frequency_cm-1": 224, "symmetry": "Au (∥ c)", "relative_intensity": 32, "raman_active": false, "kinetic_energy": "Ca 52%, F 48%"}, {"frequency_cm-1": 227, "symmetry": "Eu (⊥ c)", "relative_intensity": 26, "raman_active": false, "kinetic_energy": "Ca 65%, F 35%", "motion": "stretches Ca–F"}, {"frequency_cm-1": 237, "symmetry": "Eg", "relative_intensity": null, "raman_active": true, "kinetic_energy": "F 75%, Ca 24%"}, {"frequency_cm-1": 238, "symmetry": "Ag", "relative_intensity": null, "raman_active": true, "kinetic_energy": "F 94%"}, {"frequency_cm-1": 243, "symmetry": "Eu (⊥ c)", "relative_intensity": 73, "raman_active": false, "kinetic_energy": "F 74%, Ca 21%"}, {"frequency_cm-1": 245, "symmetry": "Au (∥ c)", "relative_intensity": 38, "raman_active": false, "kinetic_energy": "F 61%, Ca 34%"}, {"frequency_cm-1": 262, "symmetry": "Ag", "relative_intensity": null, "raman_active": true, "kinetic_energy": "Ca 52%, F 48%"}, {"frequency_cm-1": 271, "symmetry": "Eu (⊥ c)", "relative_intensity": 35, "raman_active": false, "kinetic_energy": "F 49%, Ca 48%"}, {"frequency_cm-1": 272, "symmetry": "Eg", "relative_intensity": null, "raman_active": true, "kinetic_energy": "F 62%, Ca 37%"}, {"frequency_cm-1": 275, "symmetry": "Eu (⊥ c)", "relative_intensity": 82, "raman_active": false, "kinetic_energy": "Ca 59%, F 39%", "motion": "stretches Ca–F"}, {"frequency_cm-1": 279, "symmetry": "Ag", "relative_intensity": null, "raman_active": true, "kinetic_energy": "F 97%"}, {"frequency_cm-1": 281, "symmetry": "Eg", "relative_intensity": null, "raman_active": true, "kinetic_energy": "Ca 58%, F 41%", "motion": "stretches Ca–F"}, {"frequency_cm-1": 282, "symmetry": "Au (∥ c)", "relative_intensity": 43, "raman_active": false, "kinetic_energy": "F 81%, Ca 19%", "motion": "stretches Ca–F"}, {"frequency_cm-1": 301, "symmetry": "Eu (⊥ c)", "relative_intensity": 28, "raman_active": false, "kinetic_energy": "F 84%, Ca 16%", "motion": "stretches Ca–F"}, {"frequency_cm-1": 302, "symmetry": "Au (∥ c)", "relative_intensity": 40, "raman_active": false, "kinetic_energy": "F 87%", "motion": "stretches Ca–F"}, {"frequency_cm-1": 303, "symmetry": "Eg", "relative_intensity": null, "raman_active": true, "kinetic_energy": "F 64%, Ca 36%"}, {"frequency_cm-1": 318, "symmetry": "Eu (⊥ c)", "relative_intensity": 35, "raman_active": false, "kinetic_energy": "F 71%, Ca 29%", "motion": "stretches Ca–F"}, {"frequency_cm-1": 326, "symmetry": "Au (∥ c)", "relative_intensity": 40, "raman_active": false, "kinetic_energy": "F 69%, Ca 29%", "motion": "stretches Ca–F"}, {"frequency_cm-1": 332, "symmetry": "Ag", "relative_intensity": null, "raman_active": true, "kinetic_energy": "F 84%, Ca 16%"}, {"frequency_cm-1": 336, "symmetry": "Au (∥ c)", "relative_intensity": 6, "raman_active": false, "kinetic_energy": "Ca 69%, F 30%"}, {"frequency_cm-1": 338, "symmetry": "Ag", "relative_intensity": null, "raman_active": true, "kinetic_energy": "F 74%, Ca 26%", "motion": "stretches Ca–F"}, {"frequency_cm-1": 338, "symmetry": "Eg", "relative_intensity": null, "raman_active": true, "kinetic_energy": "F 91%", "motion": "stretches Ca–F"}, {"frequency_cm-1": 348, "symmetry": "Eu (⊥ c)", "relative_intensity": 82, "raman_active": false, "kinetic_energy": "F 83%, Ca 16%", "motion": "stretches Ca–F"}, {"frequency_cm-1": 357, "symmetry": "Ag", "relative_intensity": null, "raman_active": true, "kinetic_energy": "F 60%, Ca 35%", "motion": "stretches Ca–F"}, {"frequency_cm-1": 367, "symmetry": "Ag", "relative_intensity": null, "raman_active": true, "kinetic_energy": "Ca 56%, F 42%"}, {"frequency_cm-1": 372, "symmetry": "Eg", "relative_intensity": null, "raman_active": true, "kinetic_energy": "F 82%, Ca 15%", "motion": "stretches Ca–F"}, {"frequency_cm-1": 426, "symmetry": "Au (∥ c)", "relative_intensity": 0, "raman_active": false, "kinetic_energy": "F 51%, Ca 45%"}, {"frequency_cm-1": 488, "symmetry": "Eg", "relative_intensity": null, "raman_active": true, "kinetic_energy": "O 80%", "motion": "stretches Ca–O"}, {"frequency_cm-1": 489, "symmetry": "Eu (⊥ c)", "relative_intensity": 100, "raman_active": false, "kinetic_energy": "O 79%", "motion": "stretches Ca–O"}, {"frequency_cm-1": 497, "symmetry": "Au (∥ c)", "relative_intensity": 58, "raman_active": false, "kinetic_energy": "O 75%, Ca 18%", "motion": "stretches Ca–O"}, {"frequency_cm-1": 535, "symmetry": "Ag", "relative_intensity": null, "raman_active": true, "kinetic_energy": "O 74%, Ca 21%", "motion": "stretches Ca–O"}]}, "ground_state": {"method": "r²SCAN", "program": "dft", "energy_above_hull_meV_per_atom": 44, "magnetic_order": "none"}, "notes_on_the_results": {"notes": ["The second strongest line, at 348 cm⁻¹, is 82% as strong as the strongest, so a small error could make them change places.", "The Born charges, as means over directions and each element's atoms, are 2.29 for Ca, −2.04 for O and −1.18 for F."]}, "run_times": {"this_property": ["r²SCAN DFPT Γ-point phonons, permittivity and Born charges with their ground state (25 atoms, 24 k-points, further k-points of its own for the field's response): 62 s on 16 vCPUs (Intel Xeon)."]}}